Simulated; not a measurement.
{"formula": "Li7NpS6", "space_group": "R3", "property": "orbital make-up of the electronic states", "method": {"name": "r²SCAN, with Löwdin's projections of the states", "program": "our DFT code", "known_error": "In our tests on 61 crystals, our DFT code and VASP agreed within 0.05 eV on a centre and 1 point on a share nine times in ten, but another choice of orbitals often changes a share by 10 to 60% of itself, and typically moves a centre by 0.1 eV, or by 0.3 for an early metal's d and 0.7 for a metal's p."}, "notes": ["Our DFT code projects the states on free atoms' orbitals, made orthogonal by Löwdin's method, and our own script averages over energy, so counts and shares are approximate.", "A shell's centre is the mean energy of the middle 80% of its filled states, over all its element's atoms, and its marks are the means around their 10% and 90% points. Its count includes its share of the bonds, so a formally empty shell has one too.", "Energies are from the valence-band top, and states are counted down to −12 eV, or −17 for Np 6d and S 3p. A shell may have gaps between its marks, so its centre is a mean and needn't be a level. Weight in a distant band can pull a mark far out, and the centre too.", "In reality the 5f states of Np are much changed by spin–orbit coupling and by correlation, which are left out, so their figures are only a rough guide.", "The shares of the highest filled and the lowest empty state are means over any states that are degenerate with them. Those within 0.3 eV can differ, since a flatter band nearby can outweigh that state.", "The rest of the states lies in shells that aren't named, such as most elements' outer s, or in no orbital, as between the atoms. Most metals' empty p shells aren't projected on, so their neighbours' counts and shares take in part of that weight.", "The d shell of Np is wide enough to take in part of the neighbours' states, so its weight in the filled states can be too high.", "The remaining notes are on the crystal's structure and ground state.", "A partly filled 5f shell has several states in r²SCAN, and a calculation can end in one that is up to 0.1 eV per atom above the lowest, with another gap and another ranking of the magnetic orders.", "The ground state's moments on neptunium are the spins alone, without the orbital moments that spin–orbit coupling brings. The real moments on neptunium, and their order, may be quite different, or they may vanish.", "r²SCAN puts the filled 5f levels of neptunium too high and the empty ones too low, so the real gap may be much wider than r²SCAN's.", "With spin–orbit coupling a gap in r²SCAN is usually too narrow, so it needn't be nearer the real one than the gap without.", "r²SCAN can choose the wrong magnetic order, or give one to a crystal that really has none."], "caution": "The crystal's structure or ground state is in some doubt; see the notes after the results.", "values": {"filled_shells": {"Np 6d": {"electrons_per_atom": 2.6, "centre_eV": null, "lower_mark_eV": null, "upper_mark_eV": -1.7}, "Np 5f": {"electrons_per_atom": 3.9, "centre_eV": -0.96, "lower_mark_eV": -1.9, "upper_mark_eV": -0.1}, "S 3p": {"electrons_per_atom": 5.0, "centre_eV": -1.73, "lower_mark_eV": -3.0, "upper_mark_eV": -0.6}}, "shares_within_0.3_eV_of_the_valence_band_top_percent": {"Np 5f": 66, "S 3p": 32, "the rest": 2}, "shares_within_0.3_eV_of_the_conduction_band_bottom_percent": {"Np 5f": 62, "S 3p": 33, "the rest": 5}, "shares_of_the_highest_filled_state_percent": {"Np 5f": 63, "S 3p": 35, "the rest": 2}, "shares_of_the_lowest_empty_state_percent": {"Np 5f": 67, "S 3p": 26, "the rest": 6}, "other_spins_edge_below_the_valence_band_top_eV": 0.51, "other_spins_edge_above_the_conduction_band_bottom_eV": 0.92, "top_and_bottom_have_opposite_spins": false}, "structure": {"cell": {"a": 6.924, "c": 18.741}, "sites": [["Li", "3a", 0, 0, 0], ["Li", "9b", 0.0049, 0.7096, 0.5545], ["Li", "9b", 0.0091, 0.3691, 0.458], ["Np", "3a", 0, 0, 0.3396], ["S", "9b", 0.034, 0.6766, 0.0886], ["S", "9b", 0.0401, 0.3428, 0.9243]], "relaxed_in": "r²SCAN", "starting_structure": "a calculated one from the Alexandria database"}, "ground_state": {"method": "r²SCAN", "program": "our DFT code", "energy_above_hull_meV_per_atom": 58, "magnetic_order": "ferromagnetic", "kind_of_order_is_decided_in_this_method": false}, "notes_on_the_results": {"notes": ["Part of Np 6d lies far down, among the s bands, which pull its lower mark down to −11.6 eV, and can pull its centre too, which comes out at −4.18 eV, so neither is given as a value.", "The remaining notes are on the crystal's structure and ground state.", "The magnetic order is undecided, since the lowest states are too close to rank with confidence.", "The gap depends on the order: in r²SCAN and on the same k-points, another state, with opposed spins and no net moment, has a gap that is 0.06 eV wider."]}, "run_times": {"this_property": ["Our DFT code, r²SCAN single point with density of states (14 atoms, 5×5×5 k-mesh, 10×10×10 k-mesh for the density of states, spin-polarised): 81 s on 16 vCPUs (Intel Xeon)."]}}